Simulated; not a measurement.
{"formula": "NiPd2Pt", "space_group": "C2/m", "property": "Bader charges", "method": {"name": "r²SCAN, with Bader's analysis of the density", "program": "our DFT code", "known_error": "In our tests on over 100 crystals, our DFT code's and VASP's mean charges of an element differed by 0.01 e in the median, and by about 0.3 e at most, in perchlorates, where our DFT code's match a calculation with all the electrons."}, "notes": ["A Bader charge is not an oxidation state: in a salt it's usually smaller, and in an alloy it also counts how the atoms share the space.", "Our own script averages the atoms' charges, and gives any maximum of the density on a bond between two like atoms of a non-metal or metalloid to those atoms.", "Electrons between the atoms, as in an electride, count as an atom's unless the density has a maximum there.", "The values leave out spin–orbit coupling.", "The remaining notes are on the crystal's structure and ground state.", "r²SCAN can give a metal moments that are too large, or that the real one lacks, and can choose the wrong order."], "caution": "The crystal's structure or ground state is in some doubt; see the notes after the results.", "values": {"mean_charges_e": {"Ni": 0.43, "Pd": -0.05, "Pt": -0.34}, "mean_basin_volumes_Å3": {"Ni": 10.7, "Pd": 14.5, "Pt": 17.0}}, "structure": {"cell": {"a": 9.044, "b": 2.743, "c": 4.664, "beta": 101.78}, "sites": [["Ni", "2a", 0, 0, 0], ["Pd", "4i", 0.2583, 0, 0.7576], ["Pt", "2d", 0, 0.5, 0.5]], "relaxed_in": "r²SCAN", "starting_structure": "a calculated one from the Alexandria database"}, "ground_state": {"method": "r²SCAN", "program": "our DFT code", "energy_above_hull_meV_per_atom": 47, "magnetic_order": "ferromagnetic"}, "notes_on_the_results": {"notes": ["The remaining notes are on the crystal's structure and ground state.", "The crystal lies 47 meV per atom above another structure of this formula, one built by analogy with a form of CoPd₂Pt, in space group P4mm."]}, "run_times": {"this_property": ["Our DFT code, r²SCAN single point with Bader charges (4 atoms, 3,888 k-points, spin-polarised): 1.7 min on 16 vCPUs (Intel Xeon)."]}}